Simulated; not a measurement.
{"material": "amorphous SiO₂/largely crystalline HfO₂ with an oxide layer of 75% Tc and 25% Te", "family": "dipole layers between amorphous silica and largely crystalline hafnia", "design": {"dopant": "Te", "codopant": "Tc", "share": 75}, "added_cations_1e14_per_cm2": {"Tc": 5.44, "Te": 1.81}, "method": "Learned potentials made this structure. NEP89 quenched the two films, and PET-MAD relaxed them, and then, with every mass set to 25 u, melted the middle of the stack at 5000 K, held it at 3200 K for 4.5 ps, cooled it to 1400 K in 9 ps and then to 100 K, and relaxed it. r²SCAN at 500 eV (PAW, Γ point, dipole correction) then relaxed it for up to 12 steps, towards 0.12 eV/Å. Atoms tagged 0 stayed where the potentials put them, and those tagged 2 moved as one body. The undoped stacks' and crystalline oxides' values were calculated beforehand in the DFT code, with the same PAW files. A threshold shift is the vacuum step of a blank, which is the same stack with a layer of HfO₂, less this stack's. In trials with Tc alone, no chain of bonds joined the silica to the hafnia in 8 of 11 cells. The shift of such a cell is that of two separate faces with the oxide between them, and not of a bonded gate stack.", "check_against_measurements": "This method missed its check: for six elements, differences between mean shifts were 0.32 V off, where 0.25 was allowed and predicting no change gives 0.44. That supports a large change's direction, and not its size. The other quantities are unchecked. No measured shift was compared for Tc. No measured shift was compared for Te.", "limits": "There is no silicon channel, gate metal or fixed charge, and the layer was put at the interface by hand. The potentials have no explicit long-range electrostatics. PET-MAD's energies favour large dipoles more than r²SCAN's do, so it probably exaggerates differences between layers. The slab's free faces can set its gap. The melt's height is fixed by an assumed volume for each oxide, which the added thickness mostly repeats.", "note": "This is one small glass. Its step scatters from glass to glass by 0.6 to 1.2 V, depending on the layer, so only the mean of many is a prediction. A state's shares are as the DFT code divides it among the atoms, and another division would give other shares.", "zero_of_the_shifts": "The blank only adds HfO₂ to HfO₂, which should shift nothing, yet its vacuum step lies 0.26 ± 0.05 V from that of the stack with no layer, for an unknown cause. So the zero of these shifts is unsure by about that much, and those from the blank were mostly more negative than the measured ones.", "left_out_of_the_mean_because": "the gap was under 0.2 eV", "r2SCAN": {"vacuum_step_hafnia_less_silica_eV": -4.068, "slab_gap_eV": 0.034, "highest_filled_state_shares": {"O": 0.95, "Si": 0.05, "Hf": 0.0, "Tc": 0.0, "Te": 0.0}, "lowest_empty_state_shares": {"O": 0.48, "Si": 0.0, "Hf": 0.04, "Tc": 0.48, "Te": 0.0}, "threshold_shift_V": 2.424, "largest_force_left_eV_per_angstrom": 0.11, "dopants": {"Tc": {"effective_coordination_number": 3.85, "oxygen_bond_angstrom": 1.714, "share_of_its_oxygens_on_Si": 0.0, "share_of_its_oxygens_on_Hf": 0.42}, "Te": {"effective_coordination_number": 2.81, "oxygen_bond_angstrom": 1.876, "share_of_its_oxygens_on_Si": 0.2, "share_of_its_oxygens_on_Hf": 0.2}}, "Si_O_Si_bridges": 48, "oxygens_on_one_Si": 1, "O_O_bonds": 0}, "structure_from_the_learned_potentials": {"cell_angstrom": [10.5, 10.5, 32.0], "elements": "O O O O O O Si Si Si O O O Si O Si Si Si Si O O O O O Si O O O Si O O Si O O O Si O O O Si O O Si O O O O O Si Si O Si O O O O O Si O O Si O Si O Si Si Si O O Si O O O O Hf Hf O Hf Hf O O Hf O O O Hf O O O O O O O Hf O Hf O O O O O Hf Hf O O O Hf Hf Hf O Hf O Hf O O O Hf O Hf O O O O O Hf O O O O O Hf O O Hf O Hf O O O Hf O O Hf Hf O O O Tc O O O Tc O O Te O O Te O O Tc Tc O O O O O Tc O O O O O O O O O Tc", "tags": "110011000000110100011000011101011011011011000001000010111000010101010111122221121222212121222121212221222112111121121212212111122212111111112212111111111111111111111111111111111", "positions_angstrom": [[2.751, 6.698, 12.597], [0.803, 5.195, 12.036], [2.245, 6.961, 6.01], [9.739, 0.756, 5.223], [0.973, 1.082, 11.148], [7.376, 10.172, 9.965], [4.377, 3.445, 6.791], [8.325, 4.834, 6.571], [2.793, 5.748, 6.938], [3.972, 4.904, 6.159], [1.731, 2.239, 8.861], [9.006, 8.667, 5.551], [4.965, 0.052, 12.141], [4.056, 9.285, 12.631], [6.05, 4.673, 8.799], [7.862, 0.254, 11.419], [5.438, 9.182, 6.627], [8.047, 7.608, 6.348], [8.058, 1.578, 6.994], [2.268, 3.31, 11.348], [3.62, 7.915, 10.476], [2.16, 9.079, 7.76], [0.265, 2.458, 6.8], [9.608, 6.411, 8.582], [4.755, 3.789, 8.351], [6.964, 3.898, 9.893], [3.245, 5.326, 10.528], [0.443, 10.069, 11.294], [3.973, 8.956, 5.952], [8.815, 4.708, 19.4], [6.451, 1.424, 6.872], [7.896, 1.877, 11.364], [3.626, 4.27, 13.038], [10.213, 9.863, 7.43], [10.03, 4.747, 11.131], [10.403, 3.417, 10.267], [1.187, 9.284, 5.353], [5.53, 6.073, 9.466], [4.736, 3.093, 13.106], [9.506, 5.06, 7.684], [9.578, 5.977, 10.13], [2.512, 4.963, 11.947], [5.422, 9.258, 8.27], [1.712, 4.614, 7.41], [3.032, 2.526, 6.677], [6.487, 8.022, 6.221], [5.645, 2.652, 6.159], [3.955, 6.504, 9.733], [9.346, 2.083, 6.134], [3.34, 6.514, 8.251], [2.411, 8.58, 6.224], [6.914, 4.845, 7.418], [6.613, 10.351, 12.449], [8.411, 7.38, 7.957], [0.335, 9.456, 9.825], [9.353, 10.177, 11.837], [1.264, 2.513, 10.42], [0.404, 7.352, 8.354], [8.251, 6.157, 5.634], [1.647, 2.975, 7.432], [6.047, 0.08, 6.068], [2.951, 8.184, 11.985], [5.942, 1.275, 8.404], [7.395, 3.427, 11.393], [10.173, 9.781, 5.809], [5.893, 10.423, 9.306], [8.738, 3.546, 5.65], [4.854, 0.128, 10.514], [0.667, 8.96, 8.374], [6.108, 3.571, 12.368], [1.521, 9.078, 12.027], [4.475, 1.516, 12.695], [7.656, 6.026, 14.245], [2.036, 4.376, 25.245], [9.033, 4.37, 25.251], [0.284, 0.235, 24.953], [0.29, 6.96, 26.346], [7.246, 4.708, 22.183], [3.509, 0.186, 21.816], [7.287, 5.486, 24.966], [7.23, 8.134, 22.625], [7.287, 0.236, 24.96], [5.539, 5.816, 26.777], [0.269, 2.957, 24.762], [3.786, 1.707, 26.346], [9.043, 4.245, 23.128], [2.034, 0.567, 26.763], [7.331, 2.934, 21.213], [5.533, 3.004, 26.73], [3.584, 3.356, 21.658], [2.045, 8.26, 26.709], [3.803, 8.209, 24.757], [0.281, 1.708, 26.345], [2.892, 7.062, 21.947], [3.794, 6.962, 26.345], [6.158, 0.911, 20.162], [9.04, 8.257, 26.723], [8.438, 3.419, 16.888], [2.04, 5.82, 26.769], [2.028, 3.007, 26.712], [5.54, 9.622, 25.241], [1.203, 6.861, 23.018], [9.036, 0.562, 26.771], [3.789, 0.236, 24.951], [5.544, 8.258, 26.721], [7.157, 0.9, 21.965], [6.316, 9.55, 19.373], [5.539, 4.371, 25.253], [7.929, 6.505, 21.827], [5.274, 2.813, 20.494], [5.526, 4.837, 20.78], [0.295, 5.218, 19.941], [5.531, 0.562, 26.768], [10.195, 9.122, 20.594], [1.428, 1.482, 22.931], [7.284, 1.708, 26.353], [5.49, 1.851, 22.488], [9.035, 9.621, 25.244], [7.056, 6.002, 17.334], [9.042, 5.814, 26.775], [3.794, 2.958, 24.764], [0.475, 3.549, 20.878], [3.791, 5.484, 24.961], [3.496, 1.783, 22.885], [1.335, 1.641, 17.939], [0.161, 6.463, 21.504], [8.838, 1.919, 19.059], [9.027, 3.005, 26.728], [7.282, 2.955, 24.768], [2.038, 9.626, 25.237], [5.557, 4.546, 23.247], [0.286, 5.483, 24.96], [4.058, 8.788, 22.151], [4.837, 8.766, 20.366], [0.258, 10.292, 22.284], [5.769, 9.675, 23.098], [9.266, 1.328, 22.287], [9.086, 9.349, 23.132], [4.09, 5.395, 22.138], [9.562, 7.872, 13.604], [0.284, 8.207, 24.76], [7.292, 6.962, 26.352], [10.456, 2.896, 22.608], [7.293, 8.206, 24.762], [5.543, 8.363, 17.79], [3.04, 1.029, 15.471], [2.212, 0.938, 19.172], [1.077, 0.694, 20.499], [3.176, 3.777, 17.046], [10.179, 9.674, 17.828], [8.679, 7.201, 14.852], [2.731, 9.932, 18.636], [5.125, 3.0, 14.735], [4.566, 1.739, 16.053], [0.071, 7.062, 18.724], [7.445, 9.505, 21.105], [7.552, 10.467, 15.879], [7.641, 8.549, 15.694], [4.424, 5.762, 18.169], [5.516, 6.697, 17.2], [2.34, 5.075, 17.746], [1.741, 9.072, 23.014], [8.052, 8.277, 18.92], [2.344, 5.39, 19.562], [9.74, 6.526, 15.973], [5.039, 6.66, 15.599], [8.093, 3.326, 18.522], [2.047, 4.973, 23.178], [5.808, 0.249, 15.261], [7.132, 0.086, 17.674], [5.388, 7.126, 22.538], [2.273, 6.395, 16.731], [8.639, 4.35, 11.914], [3.644, 1.976, 19.394], [6.338, 3.224, 18.652], [0.673, 4.531, 17.89], [9.758, 8.552, 19.001]]}, "structure_after_r2SCAN": {"cell_angstrom": [10.5, 10.5, 32.0], "elements": "O O O O O O Si Si Si O O O Si O Si Si Si Si O O O O O Si O O O Si O O Si O O O Si O O O Si O O Si O O O O O Si Si O Si O O O O O Si O O Si O Si O Si Si Si O O Si O O O O Hf Hf O Hf Hf O O Hf O O O Hf O O O O O O O Hf O Hf O O O O O Hf Hf O O O Hf Hf Hf O Hf O Hf O O O Hf O Hf O O O O O Hf O O O O O Hf O O Hf O Hf O O O Hf O O Hf Hf O O O Tc O O O Tc O O Te O O Te O O Tc Tc O O O O O Tc O O O O O O O O O Tc", "tags": "110011000000110100011000011101011011011011000001000010111000010101010111122221121222212121222121212221222112111121121212212111122212111111112212111111111111111111111111111111111", "positions_angstrom": [[2.704, 6.71, 12.586], [0.777, 5.171, 12.05], [2.245, 6.961, 6.01], [9.739, 0.756, 5.223], [0.949, 1.101, 11.161], [7.353, 10.162, 10.0], [4.377, 3.445, 6.791], [8.325, 4.834, 6.571], [2.793, 5.748, 6.938], [3.972, 4.904, 6.159], [1.731, 2.239, 8.861], [9.006, 8.667, 5.551], [4.922, 0.046, 12.116], [4.035, 9.272, 12.614], [6.05, 4.673, 8.799], [7.852, 0.259, 11.428], [5.438, 9.182, 6.627], [8.047, 7.608, 6.348], [8.058, 1.578, 6.994], [2.258, 3.324, 11.309], [3.602, 7.912, 10.468], [2.16, 9.079, 7.76], [0.265, 2.458, 6.8], [9.608, 6.411, 8.582], [4.755, 3.789, 8.351], [6.953, 3.89, 9.905], [3.234, 5.345, 10.541], [0.424, 10.085, 11.287], [3.973, 8.956, 5.952], [8.284, 4.753, 18.921], [6.451, 1.424, 6.872], [7.859, 1.876, 11.409], [3.573, 4.274, 13.037], [10.213, 9.863, 7.43], [10.002, 4.746, 11.124], [10.378, 3.416, 10.267], [1.187, 9.284, 5.353], [5.532, 6.065, 9.494], [4.68, 3.093, 13.046], [9.506, 5.06, 7.684], [9.564, 5.975, 10.136], [2.475, 4.98, 11.937], [5.422, 9.258, 8.27], [1.712, 4.614, 7.41], [3.032, 2.526, 6.677], [6.487, 8.022, 6.221], [5.645, 2.652, 6.159], [3.96, 6.506, 9.717], [9.346, 2.083, 6.134], [3.34, 6.514, 8.251], [2.411, 8.58, 6.224], [6.914, 4.845, 7.418], [6.59, 10.363, 12.509], [8.411, 7.38, 7.957], [0.324, 9.473, 9.824], [9.336, 10.189, 11.852], [1.238, 2.51, 10.396], [0.404, 7.352, 8.354], [8.251, 6.157, 5.634], [1.647, 2.975, 7.432], [6.047, 0.08, 6.068], [2.918, 8.19, 11.954], [5.942, 1.275, 8.404], [7.373, 3.432, 11.398], [10.173, 9.781, 5.809], [5.893, 10.421, 9.287], [8.738, 3.546, 5.65], [4.856, 0.106, 10.503], [0.667, 8.96, 8.374], [6.083, 3.57, 12.385], [1.504, 9.092, 12.022], [4.424, 1.525, 12.608], [7.1, 5.821, 14.026], [1.497, 4.31, 24.784], [8.494, 4.304, 24.79], [-0.255, 0.169, 24.492], [-0.25, 6.894, 25.885], [6.724, 4.715, 21.708], [2.966, 0.134, 21.353], [6.748, 5.419, 24.505], [6.715, 8.146, 22.152], [6.748, 0.17, 24.499], [4.999, 5.75, 26.316], [-0.271, 2.89, 24.301], [3.246, 1.641, 25.885], [8.509, 4.202, 22.667], [1.495, 0.501, 26.302], [6.829, 2.944, 20.721], [4.994, 2.938, 26.269], [3.082, 3.305, 21.176], [1.505, 8.194, 26.248], [3.264, 8.143, 24.297], [-0.259, 1.642, 25.884], [2.369, 7.012, 21.5], [3.255, 6.896, 25.884], [5.698, 0.932, 19.63], [8.501, 8.191, 26.262], [7.92, 3.524, 16.381], [1.501, 5.754, 26.308], [1.489, 2.94, 26.251], [5.0, 9.555, 24.78], [0.676, 6.818, 22.537], [8.497, 0.496, 26.31], [3.25, 0.17, 24.49], [5.005, 8.192, 26.26], [6.691, 0.937, 21.431], [5.872, 9.559, 18.849], [5.0, 4.305, 24.793], [7.437, 6.509, 21.404], [4.768, 2.794, 19.98], [5.017, 4.819, 20.317], [-0.198, 5.21, 19.408], [4.992, 0.495, 26.308], [9.725, 9.112, 20.17], [0.925, 1.488, 22.479], [6.744, 1.642, 25.892], [4.993, 1.802, 21.984], [8.496, 9.555, 24.783], [6.52, 6.072, 16.84], [8.503, 5.748, 26.314], [3.254, 2.891, 24.304], [-0.047, 3.549, 20.369], [3.252, 5.418, 24.5], [2.997, 1.73, 22.409], [0.771, 1.698, 17.483], [-0.337, 6.417, 21.018], [8.31, 1.979, 18.523], [8.488, 2.939, 26.268], [6.742, 2.888, 24.307], [1.498, 9.559, 24.777], [5.041, 4.497, 22.784], [-0.254, 5.416, 24.499], [3.56, 8.734, 21.623], [4.382, 8.78, 19.878], [-0.262, 10.285, 21.838], [5.198, 9.59, 22.657], [8.779, 1.346, 21.822], [8.554, 9.339, 22.685], [3.582, 5.346, 21.664], [8.897, 7.6, 13.024], [-0.256, 8.141, 24.299], [6.752, 6.895, 25.891], [9.98, 2.92, 22.12], [6.754, 8.14, 24.302], [4.984, 8.39, 17.322], [2.496, 1.186, 14.93], [1.638, 0.947, 18.689], [0.549, 0.736, 20.052], [2.637, 3.748, 16.542], [9.624, 9.728, 17.411], [8.111, 7.094, 14.41], [2.09, 9.926, 18.141], [4.976, 2.878, 14.7], [4.028, 1.574, 15.729], [-0.37, 7.102, 18.262], [6.942, 9.531, 20.643], [6.971, 10.42, 15.295], [7.084, 8.514, 15.149], [3.867, 5.774, 17.592], [4.978, 6.749, 16.671], [1.822, 5.072, 17.194], [1.185, 9.042, 22.568], [7.566, 8.243, 18.491], [1.823, 5.41, 19.029], [9.251, 6.623, 15.558], [4.539, 6.78, 15.068], [7.57, 3.391, 18.001], [1.482, 4.893, 22.712], [5.137, 0.038, 14.944], [6.696, 0.006, 17.146], [4.874, 7.071, 22.041], [1.77, 6.341, 16.117], [8.622, 4.344, 11.934], [3.109, 1.921, 18.93], [5.814, 3.271, 18.156], [0.144, 4.55, 17.383], [9.274, 8.561, 18.56]]}, "run_times": ["melt and quench of 2 cells with the learned potential PET-MAD, 64 runs (177 atoms): 2,347 to 5,969 s each on 4 vCPUs (AMD EPYC, Intel Xeon).", "r²SCAN relaxation, 125 runs (177 atoms): 145 to 1,381 s each on 16 vCPUs (AMD EPYC, Intel Xeon).", "HSE06 single point, 3 runs (177 atoms): 746 to 1,164 s each on 16 vCPUs (AMD EPYC)."]}